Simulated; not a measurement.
{"formula": "Ni5Pt6Zn", "space_group": "Immm", "property": "electric field gradients and quadrupole couplings", "method": {"name": "r²SCAN", "program": "our DFT code", "known_error": "These runs use our DFT code's usual PAW data, as the ground state did."}, "notes": ["The gradients are for atoms at rest. Vzz is the tensor's principal value of largest size. A coupling is the size of eQVzz/h, for the isotope's tabulated quadrupole moment Q (Stone, IAEA, INDC(NDS)-0833, 2021). A site's number counts its element's sites in the structure's order.", "Spin–orbit coupling is left out, which can move the gradients at and beside Pt. In our tests it moved some heavy elements' by next to nothing, and Bi's in Bi₂Se₃ by over half.", "The gradients are those of the magnetic state, whose order, uneven filling of the orbitals or slight distortion can give a site a gradient or an asymmetry that the structure's symmetry forbids. Where it makes a site's atoms differ, the largest is given. An NQR line leaves out the hyperfine field of that order, which would split it.", "The remaining notes are on the crystal's structure and ground state.", "r²SCAN can give a metal moments that are too large, or that the real one lacks, and can choose the wrong order."], "caution": "Some of these results are doubtful; see the notes after them.", "values": {"sites": {"Ni1": {"Vzz_1e21_V_per_m2": -4.67, "asymmetry": 0.32, "isotope": "61Ni", "quadrupole_coupling_size_MHz": 18.3, "highest_NQR_line_MHz": 9.3}, "Ni2": {"Vzz_1e21_V_per_m2": 3.96, "asymmetry": 0.65, "isotope": "61Ni", "quadrupole_coupling_size_MHz": 15.5, "highest_NQR_line_MHz": 8.28}, "Ni3": {"Vzz_1e21_V_per_m2": 2.39, "asymmetry": 0.13, "isotope": "61Ni", "quadrupole_coupling_size_MHz": 9.36, "highest_NQR_line_MHz": 4.7}, "Pt1": {"Vzz_1e21_V_per_m2": 8.92, "asymmetry": 0.71, "Vzz_axis": "along b"}, "Pt2": {"Vzz_1e21_V_per_m2": 8.42, "asymmetry": 0.32, "Vzz_axis": "at 40° to its shortest bond (to Ni)"}, "Zn": {"Vzz_1e21_V_per_m2": -1.64, "asymmetry": 0.18, "isotope": "67Zn", "quadrupole_coupling_size_MHz": 4.83, "highest_NQR_line_MHz": 1.44}}}, "structure": {"cell": {"a": 3.862, "b": 7.142, "c": 11.575}, "sites": [["Ni", "2a", 0, 0, 0], ["Ni", "4i", 0, 0, 0.3331], ["Ni", "4j", 0.5, 0, 0.1687], ["Pt", "4h", 0, 0.2563, 0.5], ["Pt", "8l", 0, 0.2473, 0.1676], ["Zn", "2d", 0.5, 0, 0.5]], "relaxed_in": "r²SCAN", "starting_structure": "a calculated one from the Alexandria database"}, "ground_state": {"method": "r²SCAN", "program": "our DFT code", "energy_above_hull_meV_per_atom": 8, "magnetic_order": "ferromagnetic"}, "notes_on_the_results": {"notes": ["By Löwdin's projections in our DFT code, Pt1's d orbitals hold 9.09 electrons, and dxy + dx²−y² − (dxz + dyz)/2 − dz² is −0.09, with z along the axis of Vzz; Pt2's d orbitals hold 9.06 electrons, and dxy + dx²−y² − (dxz + dyz)/2 − dz² is −0.09, with z along the axis of Vzz. These counts move charge from anions to cations, so they compare only between sites with like neighbours, and to about 0.03 electron. A positive imbalance makes Vzz more positive, but uneven p orbitals, which aren't counted, often outweigh it.", "The gradient at Pt1 and Pt2 is what is left of large parts that cancel.", "The gradient at Ni1, Ni2 and Ni3 is less sure than the known error says. In our repeats of gradients over 0.3 × 10²¹ V/m² that passed our other checks, our DFT code's and VASP's sizes differed by over a quarter at 17 of 48 sites of Ni, against 4% of the sites of most other elements.", "At Ni1, Ni2, Ni3 and Zn, a coarser mesh of k-points may change the gradient by up to a quarter, or by 0.04 × 10²¹ V/m² where it is small.", "We haven't compared a gradient at Pt1 and Pt2 with measurement, so the known error doesn't cover it."]}, "run_times": {"this_property": ["Our DFT code, r²SCAN single point with electric field gradients (12 atoms, 1,152 k-points, spin-polarised): 2.2 min on 16 vCPUs (Intel Xeon).", "Our DFT code, r²SCAN single point with electric field gradients on a coarser k-mesh as a check (12 atoms, 540 k-points, spin-polarised): 2.8 min on 4 vCPUs (Intel Xeon).", "Our DFT code, r²SCAN single point (12 atoms, 540 k-points, spin-polarised): 54 s on 16 vCPUs (Intel Xeon).", "Together these used 60 vCPU-minutes."]}}